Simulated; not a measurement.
{"formula": "Sr2Pt4ZnSb3", "space_group": "P-4m2", "property": "relaxed structure and formation energy", "method": {"name": "r²SCAN", "program": "our DFT code", "known_error": "On compounds other than oxides and halides in our tests, it missed measured formation enthalpies by 0.06 eV per atom and volumes by 1.6% on average. Its competing phases and elements may have used any of our builds. Put on one zero, their energies agreed within 0.13 meV per atom in nine of ten, but about one magnetic run in fifty ended in another state."}, "notes": ["A learned potential took the relaxation's first steps, and DFT finished it. No distortion of lower symmetry was looked for, except any that an order of spins or orbitals brings, so the crystal may be unstable against one.", "The values with spin–orbit coupling rest on a further run, with no atom moved. All the others leave it out. In our tests on six compounds, our DFT code and VASP differed by 0.01 eV per atom on average in the coupling's effect on the formation energy.", "The hull is built from a list of measured and predicted phases of these elements, in the same method. Most of those were relaxed by a learned potential and then loosely by DFT, which in a few left the potential's cell as it was.", "In our tests the cohesive energies of 22 transition metals missed by 0.4 eV per atom on average, and a compound carries its elements' errors in proportion.", "The states at the Fermi level are averaged over about 0.1 eV.", "A label such as Pt1 counts that element's sites, in the structure's order.", "Our list of phases has no other structure of this formula, so none was compared."], "structure": {"cell": {"a": 4.625, "c": 10.45}, "sites": [["Sr", "2g", 0, 0.5, 0.2496], ["Pt", "1a", 0, 0, 0], ["Pt", "1b", 0.5, 0.5, 0], ["Pt", "2g", 0, 0.5, 0.6184], ["Zn", "1c", 0.5, 0.5, 0.5], ["Sb", "1d", 0, 0, 0.5], ["Sb", "2g", 0, 0.5, 0.8701]], "relaxed_in": "r²SCAN", "before_relaxation": {"source": "a calculated one from the Alexandria database", "space_group": "P-4m2", "cell": {"a": 4.668, "c": 10.492}, "sites": [["Sr", "2g", 0, 0.5, 0.249], ["Pt", "1a", 0, 0, 0], ["Pt", "1b", 0.5, 0.5, 0], ["Pt", "2g", 0, 0.5, 0.6184], ["Zn", "1c", 0.5, 0.5, 0.5], ["Sb", "1d", 0, 0, 0.5], ["Sb", "2g", 0, 0.5, 0.8706]]}}, "values": {"formation_energy_eV_per_atom": -0.862, "energy_above_hull_meV_per_atom": 15, "cohesive_energy_eV_per_atom": 4.4, "band_gap_eV": 0.0, "states_at_fermi_level_per_eV_per_atom": 0.38, "unenhanced_sommerfeld_coefficient_mJ_per_K2_per_mol_of_atoms": 0.9, "density_g_per_cm3": 10.3, "volume_Å3_per_atom": 22.35, "magnetic_order": "none", "formation_energy_with_spin_orbit_eV_per_atom": -0.83, "band_gap_with_spin_orbit_eV": 0.0, "states_at_fermi_level_with_spin_orbit_per_eV_per_atom": 0.39, "dimensions_of_bonding": 3, "is_polar": false, "nearest_neighbours_Å": {"Pt–Sb": 2.62, "Pt–Zn": 2.62, "Sr–Pt": 3.49}, "neighbours": {"Sr": "8 Pt (4 at 3.49 and 4 at 3.55 Å), 2 Zn at 3.49 Å and 6 Sb (2 at 3.49 and 4 at 3.50 Å) [1 more Sb at 3.97 Å]", "Pt1 and Pt2": "4 Sb at 2.68 Å, 4 Pt at 3.27 Å and 4 Sr at 3.49 Å", "Pt3": "2 Zn at 2.62 Å, 3 Sb (2 at 2.62 and 1 at 2.63 Å) and 4 Sr at 3.55 Å", "Zn": "4 Pt at 2.62 Å, 4 Sb at 3.27 Å and 4 Sr at 3.49 Å", "Sb1": "4 Pt at 2.62 Å, 4 Zn at 3.27 Å and 4 Sr at 3.49 Å", "Sb2": "5 Pt (1 at 2.63 and 4 at 2.68 Å) and 4 Sr at 3.50 Å [1 more Sr at 3.97 Å]"}, "lowest_mixture_of_other_formulas": [{"formula": "SrPtSb", "space_group": "I4_1md", "share_of_atoms": 0.485, "formation_energy_eV_per_atom": -1.09, "structure_is_from": "Alexandria"}, {"formula": "SrPt4Sb6", "space_group": "C2/c", "share_of_atoms": 0.254, "formation_energy_eV_per_atom": -0.691, "structure_is_by_analogy": true}, {"formula": "PtZn", "space_group": "P4/mmm", "share_of_atoms": 0.2, "formation_energy_eV_per_atom": -0.632, "structure_is_from": "the Materials Project"}, {"formula": "SrPt3", "space_group": "R-3m", "share_of_atoms": 0.061, "formation_energy_eV_per_atom": -0.782, "structure_is_from": "OQMD"}], "energy_above_that_mixture_meV_per_atom": 15}, "notes_on_the_results": {"notes": ["The formation energy is relative to fcc Sr (ferromagnetic in r²SCAN, unlike the real metal; the moments lower that metal by about 8 meV per Sr atom), fcc Pt, hcp Zn and rhombohedral Sb.", "No lower state came from starting with parallel or opposed spins."]}, "run_times": {"relaxation_and_ground_state": ["The learned potential PET-MAD, first guess at the structure, which DFT may not use (10 atoms): 12 s on 4 vCPUs (AMD EPYC).", "Our DFT code, r²SCAN single point, 8 runs: from 10 s (10 atoms, 144 k-points, light settings) to 60 s (20 atoms, 72 k-points, spin-polarised, light settings) on 4 vCPUs (AMD EPYC), summing to 3.4 min.", "Our DFT code, r²SCAN single point, 2 runs (20 atoms, 72 k-points, spin-polarised, light settings): 27 to 30 s each on 16 vCPUs (AMD EPYC).", "Our DFT code, r²SCAN relaxation, 2 runs (10 atoms): 14 s (192 k-points, 6 steps) and 14 s (384 k-points, 4 steps) on 16 vCPUs (AMD EPYC).", "Our DFT code, r²SCAN single point with band energies (10 atoms, 196 k-points, bands at 121 k-points): 17 s on 16 vCPUs (AMD EPYC).", "Our DFT code, r²SCAN single point with density of states (10 atoms, 147 k-points, 1,176-point k-mesh for the density of states): 23 s on 16 vCPUs (AMD EPYC).", "Our DFT code, r²SCAN+SOC single point with density of states (10 atoms, 147 k-points, 1,176-point k-mesh for the density of states): 47 s on 16 vCPUs (AMD EPYC).", "Together these used 60 vCPU-minutes."]}}